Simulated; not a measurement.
{"formula": "MgMoO4", "space_group": "C2/m", "property": "Seebeck coefficient against doping and temperature", "of": {"carriers": "holes"}, "method": {"name": "Boltzmann equation at a constant relaxation time, on HSE06's bands with spin–orbit coupling, as our own script fitted them to its levels and r²SCAN's", "program": "The DFT code and BoltzTraP2 26.3.1"}, "notes": ["BoltzTraP2 interpolated the bands from 62 k-points that symmetry leaves distinct, and misses further points near the edges by about 2 meV.", "Each mass is that of one parabolic band with as many holes and the same conductivity or Seebeck coefficient.", "The values without an axis are for grains of all orientations side by side. In so low a symmetry the axes are the conductivity's principal ones, which are found anew at each doping and temperature.", "While one sign of carrier conducts, the coefficient depends on how the relaxation time changes with energy, and not on its length. The second set of values has scattering in proportion to the density of states, which in doped crystals missed measurements by more, nearly always falling short, and sometimes had the wrong sign.", "Doping only moves the Fermi level in the static crystal's bands, which is crude at 10²¹ per cm³. Phonon drag and polarons are left out, and whether the crystal can be so doped or so heated isn't calculated.", "The remaining notes are on the crystal's structure and ground state.", "In a wide-gap oxide of Ti, V, Nb, Ta, Mo or W, the gap in r²SCAN is typically 0 to 15% below the measured edge of absorption, by our tests."], "caution": "Some of these results are doubtful; see the notes after them.", "values": {"net_doping_per_cm3": [1e+18, 1e+19, 1e+20, 1e+21], "seebeck_coefficient_microvolt_per_K": {"300 K": [724, 526, 329, 139], "600 K": [807, 609, 411, 218], "900 K": [863, 665, 467, 273]}, "seebeck_coefficient_with_scattering_by_density_of_states_microvolt_per_K": {"300 K": [642, 444, 250, 85], "600 K": [761, 563, 366, 182], "900 K": [828, 630, 432, 242]}, "seebeck_coefficient_by_axis_microvolt_per_K": {"best conducting": {"300 K": [731, 533, 335, 140], "600 K": [787, 589, 390, 192], "900 K": [830, 632, 433, 237]}, "second": {"300 K": [701, 503, 306, 121], "600 K": [820, 622, 425, 242], "900 K": [888, 689, 492, 300]}, "third": {"300 K": [774, 576, 383, 218], "600 K": [907, 709, 511, 314], "900 K": [942, 744, 545, 346]}}, "conductivity_over_relaxation_time_1e18_per_ohm_m_s": {"300 K": [0.0044, 0.044, 0.42, 3.4], "600 K": [0.0026, 0.025, 0.25, 2.3], "900 K": [0.0021, 0.021, 0.21, 2.0]}, "conductivity_over_relaxation_time_by_axis_1e18_per_ohm_m_s": {"best conducting": {"300 K": [0.0087, 0.087, 0.85, 7.1], "600 K": [0.0049, 0.049, 0.48, 4.3], "900 K": [0.0035, 0.035, 0.34, 3.2]}, "second": {"300 K": [0.0038, 0.038, 0.36, 2.5], "600 K": [0.0021, 0.021, 0.21, 1.9], "900 K": [0.0019, 0.019, 0.19, 1.8]}, "third": {"300 K": [0.00062, 0.0061, 0.06, 0.54], "600 K": [0.00071, 0.0071, 0.071, 0.72], "900 K": [0.00088, 0.0088, 0.089, 0.9]}}, "fermi_level_below_the_valence_band_top_eV": {"300 K": [-0.16, -0.1, -0.04, 0.03], "600 K": [-0.39, -0.27, -0.15, -0.02], "900 K": [-0.62, -0.45, -0.27, -0.08]}, "conductivity_mass_in_electron_masses": {"300 K": [6.5, 6.5, 6.7, 8.3], "600 K": [11, 11, 11, 12], "900 K": [14, 14, 14, 14]}, "seebeck_mass_in_electron_masses": {"300 K": [6.0, 6.0, 6.0, 5.5], "600 K": [5.7, 5.7, 5.7, 5.6], "900 K": [5.8, 5.8, 5.8, 5.9]}, "highest_power_factor_over_relaxation_time_1e10_W_per_m_K2_s": {"300 K": 7.3, "600 K": 11, "900 K": 15}, "doping_at_that_power_factor_per_cm3": {"300 K": 6e+20, "600 K": 1e+21, "900 K": 1e+21}, "seebeck_coefficient_at_that_power_factor_microvolt_per_K": {"300 K": 186, "600 K": 218, "900 K": 273}, "gap_of_these_bands_eV": 5.2}, "structure": {"cell": {"a": 10.289, "b": 9.276, "c": 7.042, "beta": 107.12}, "sites": [["Mg", "4g", 0, 0.1793, 0], ["Mg", "4i", 0.201, 0, 0.3579], ["Mo", "4h", 0, 0.2496, 0.5], ["Mo", "4i", 0.2697, 0, 0.905], ["O", "4i", 0.1407, 0, 0.0392], ["O", "4i", 0.1995, 0, 0.6453], ["O", "8j", 0.0417, 0.1527, 0.3037], ["O", "8j", 0.1343, 0.3441, 0.0282], ["O", "8j", 0.1419, 0.3555, 0.6084]], "relaxed_in": "r²SCAN", "starting_structure": "a measured one from the Crystallography Open Database"}, "ground_state": {"method": "r²SCAN", "program": "dft", "energy_above_hull_meV_per_atom": 0, "magnetic_order": "none"}, "notes_on_the_results": {"notes": ["The holes are so heavy that they may hop rather than move in bands, which the calculation assumes.", "The bands are r²SCAN's, corrected by a fit to HSE06's own levels at 36 k-points. Near the edges the fit misses a point that is left out of it by about 3 meV, on average.", "The bands have a gap of 5.20 eV, against a gap of 4.11 eV in r²SCAN with spin–orbit coupling.", "Within 0.3 eV of their top, the valence bands have maxima at the zone-boundary point k = (1, 0, 0) (one valley), at the zone-boundary point k = (1, 0, −0.5) (one valley, shared by 2 bands, 0.16 eV lower) and at the zone-boundary point k = (1, 0, −0.5) (one valley, 0.24 eV lower). Here k is in the reciprocal axes of the conventional cell. Valleys with a barrier of under 15 meV between them count as one.", "The highest power factor is sought among the dopings of 10¹⁷ to 10²¹ per cm³ that give the coefficient the carriers' own sign, and leave the Fermi level within 0.5 eV of the gap. At 600 and 900 K it is still rising at one of those limits."], "on_the_method": {"known_error": "In our only tests with gaps over 1 eV in r²SCAN, on three oxides and TiCoSb, whose gaps reach 2.2 eV, it fell short of all 14 measured coefficients, typically by a third."}}, "run_times": {"this_property": ["r²SCAN+SOC single point with band energies, 3 runs (24 atoms, 36 k-points): from 17 s (bands at 6 k-points) to 44 s (bands at 63 k-points) on 16 vCPUs (AMD EPYC), summing to 89 s.", "Gaussian-process model of a hybrid's correction to the bands, 3 runs: 2 s each on 4 vCPUs (AMD EPYC), summing to 6 s.", "HSE06+SOC single point with band energies, 3 runs (24 atoms, 12 k-points, light settings): from 81 s (bands at 9 k-points) to 2.4 min (bands at 12 k-points) on 32 vCPUs (AMD EPYC), summing to 5.7 min.", "BoltzTraP2, band interpolation and Boltzmann transport (24 atoms, 22 bands, 62 irreducible k-points): 7 s on 4 vCPUs (AMD EPYC).", "BoltzTraP2, band interpolation and search for valleys (24 atoms, 22 bands, 62 irreducible k-points): 3 s on 4 vCPUs (AMD EPYC).", "Together these used 3.4 vCPU-hours."]}}